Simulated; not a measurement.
{"formula": "Cu2Au8Sn", "space_group": "Cmmm", "property": "Bader charges", "method": {"name": "r²SCAN, with Bader's analysis of the density", "program": "our DFT code", "known_error": "In our tests on over 100 crystals, our DFT code's and VASP's mean charges of an element differed by 0.01 e in the median, and by about 0.3 e at most, in perchlorates, where our DFT code's match a calculation with all the electrons."}, "notes": ["Sites are numbered by element in the order of the structure's list, and are given only where an element's atoms differ by 0.05 e or more.", "A Bader charge is not an oxidation state: in a salt it's usually smaller, and in an alloy it also counts how the atoms share the space.", "Our own script averages the atoms' charges, and gives any maximum of the density on a bond between two like atoms of a non-metal or metalloid to those atoms.", "Electrons between the atoms, as in an electride, count as an atom's unless the density has a maximum there.", "The values leave out spin–orbit coupling."], "structure": {"cell": {"a": 8.281, "b": 11.184, "c": 4.149}, "sites": [["Cu", "4i", 0, 0.1104, 0], ["Au", "4h", 0.1652, 0, 0.5], ["Au", "4j", 0, 0.2442, 0.5], ["Au", "8p", 0.1792, 0.3614, 0], ["Sn", "2c", 0.5, 0, 0.5]], "relaxed_in": "r²SCAN", "starting_structure": "a calculated one from the Alexandria database"}, "values": {"mean_charges_e": {"Cu": 0.35, "Au": -0.21, "Sn": 0.96}, "charges_of_unlike_sites_e": {"Au1": -0.25, "Au2": -0.2, "Au3": -0.19}, "mean_basin_volumes_Å3": {"Cu": 11.0, "Au": 19.3, "Sn": 15.8}}, "ground_state": {"method": "r²SCAN", "program": "our DFT code", "energy_above_hull_meV_per_atom": 71, "magnetic_order": "none"}, "run_times": {"this_property": ["Our DFT code, r²SCAN single point with Bader charges (11 atoms, 432 k-points): 1.8 min on 4 vCPUs (Intel Xeon)."]}}